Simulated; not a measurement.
{"material": "amorphous SiO₂/largely crystalline HfO₂ with an oxide layer of 75% Al and 25% Lu", "family": "dipole layers between amorphous silica and largely crystalline hafnia", "design": {"dopant": "Al", "codopant": "Lu", "share": 25}, "added_cations_1e14_per_cm2": {"Al": 5.44, "Lu": 1.81}, "method": "Learned potentials made this structure. NEP89 quenched the two films, and PET-MAD relaxed them, and then, with every mass set to 25 u, melted the middle of the stack at 5000 K, held it at 3200 K for 4.5 ps, cooled it to 1400 K in 9 ps and then to 100 K, and relaxed it. r²SCAN at 500 eV (PAW, Γ point, dipole correction) then relaxed it for up to 12 steps, towards 0.12 eV/Å. Atoms tagged 0 stayed where the potentials put them, and those tagged 2 moved as one body. The undoped stacks' and crystalline oxides' values were calculated beforehand in the DFT code, with the same PAW files. A threshold shift is the vacuum step of a blank, which is the same stack with a layer of HfO₂, less this stack's.", "check_against_measurements": "This method missed its check: for six elements, differences between mean shifts were 0.32 V off, where 0.25 was allowed and predicting no change gives 0.44. That supports a large change's direction, and not its size. The other quantities are unchecked. Measured with Al alone, in other stacks: +40 mV for each 10¹⁴/cm² (Suarez-Segovia et al., IEEE Electron Device Letters), and +0.12 V for 0.56 nm of its oxide (Zheng et al., IEEE Transactions on Electron Devices, 2022). No measured shift was compared for Lu.", "limits": "There is no silicon channel, gate metal or fixed charge, and the layer was put at the interface by hand. The potentials have no explicit long-range electrostatics. PET-MAD's energies favour large dipoles more than r²SCAN's do, so it probably exaggerates differences between layers. The slab's free faces can set its gap. The melt's height is fixed by an assumed volume for each oxide, which the added thickness mostly repeats.", "note": "This is one small glass. Its step scatters from glass to glass by 0.6 to 1.2 V, depending on the layer, so only the mean of many is a prediction. A state's shares are as the DFT code divides it among the atoms, and another division would give other shares.", "zero_of_the_shifts": "The blank only adds HfO₂ to HfO₂, which should shift nothing, yet its vacuum step lies 0.26 ± 0.05 V from that of the stack with no layer, for an unknown cause. So the zero of these shifts is unsure by about that much, and those from the blank were mostly more negative than the measured ones. This layer's mean shift is negative from the blank and positive from the stack with no layer, so the calculation doesn't show which way it moves a threshold.", "threshold_shift_of_all_cells_V": {"mean": -0.041, "standard_error": 0.077, "cells": 127, "mean_from_the_stack_with_no_layer": 0.223}, "r2SCAN": {"vacuum_step_hafnia_less_silica_eV": -1.372, "slab_gap_eV": 3.916, "highest_filled_state_shares": {"O": 0.94, "Si": 0.0, "Hf": 0.02, "Al": 0.04, "Lu": 0.0}, "lowest_empty_state_shares": {"O": 0.42, "Si": 0.0, "Hf": 0.58, "Al": 0.0, "Lu": 0.0}, "threshold_shift_V": 0.077, "largest_force_left_eV_per_angstrom": 0.082, "dopants": {"Al": {"effective_coordination_number": 4.06, "oxygen_bond_angstrom": 1.771, "share_of_its_oxygens_on_Si": 0.32, "share_of_its_oxygens_on_Hf": 0.58}, "Lu": {"effective_coordination_number": 5.2, "oxygen_bond_angstrom": 2.211, "share_of_its_oxygens_on_Si": 0.62, "share_of_its_oxygens_on_Hf": 0.46}}, "Si_O_Si_bridges": 42, "oxygens_on_one_Si": 12, "O_O_bonds": 0}, "structure_from_the_learned_potentials": {"cell_angstrom": [10.5, 10.5, 29.0], "elements": "O O Si O O O O Si O O O Si O O O Si O Si Si O O O O O O O Si O Si Si O O O Si O O Si O Si O Si O O O O Si O O Si O Si O O O O Si O O Si O O Si Si O O Si Si O Si Si O O O O Hf O O O O O O O O O Hf Hf O Hf Hf O O Hf O Hf O O O Hf O Hf Hf O O O O O O Hf Hf O O O Hf Hf O O Hf O Hf O O Hf O O O Hf O O O O Hf Hf O Hf O O O Hf O O O O Hf Hf O Al O O Al Al O Al O O O Lu Al Lu Al O O O O O", "tags": "10001001100001100100101100100110101011111001100111110011100001001111001122121112221222121112211211212121222122111212121122221221111222112111212111111111111111111111", "positions_angstrom": [[6.316, 8.637, 10.107], [10.329, 9.98, 5.682], [3.38, 1.358, 6.385], [6.757, 5.049, 8.579], [0.663, 9.585, 10.252], [6.169, 8.656, 5.882], [4.841, 9.188, 8.064], [3.124, 8.452, 12.052], [6.249, 4.59, 10.96], [3.032, 5.545, 5.457], [8.821, 7.913, 5.758], [7.364, 7.682, 6.425], [7.902, 3.769, 6.61], [7.844, 5.75, 16.99], [4.572, 1.341, 13.332], [0.332, 0.782, 6.5], [10.494, 8.426, 7.79], [4.818, 1.993, 9.214], [10.331, 9.633, 8.879], [9.469, 2.91, 8.606], [8.589, 3.85, 10.711], [4.723, 3.605, 9.206], [4.808, 6.504, 9.391], [6.572, 2.195, 9.338], [10.488, 4.592, 6.902], [1.016, 7.548, 5.491], [10.064, 3.63, 9.904], [3.54, 8.05, 6.119], [9.413, 3.357, 7.045], [4.892, 8.216, 9.466], [10.098, 5.887, 12.911], [0.295, 0.471, 8.104], [0.461, 2.778, 10.888], [10.304, 8.426, 6.16], [3.699, 8.522, 10.501], [1.853, 0.997, 6.064], [0.633, 9.834, 11.872], [6.89, 7.537, 12.861], [5.543, 1.028, 12.088], [7.842, 8.742, 17.146], [0.472, 2.307, 12.441], [9.912, 2.078, 6.178], [6.963, 6.157, 6.122], [8.231, 5.0, 14.258], [0.61, 4.777, 9.352], [3.625, 4.202, 6.223], [1.872, 6.428, 7.622], [2.228, 9.813, 12.275], [7.819, 8.311, 9.524], [4.657, 1.145, 10.62], [5.475, 5.025, 9.544], [0.03, 0.756, 12.368], [3.558, 1.579, 7.992], [3.666, 2.724, 5.533], [6.743, 2.156, 11.907], [7.089, 3.102, 10.642], [6.264, 10.139, 12.542], [4.324, 0.111, 5.918], [2.386, 6.914, 6.138], [5.187, 4.408, 6.59], [7.48, 7.823, 8.025], [5.955, 8.715, 13.355], [4.714, 9.126, 6.463], [2.556, 3.998, 7.446], [10.333, 8.69, 12.652], [9.832, 4.654, 13.989], [7.246, 5.056, 15.581], [1.919, 2.558, 13.031], [6.7, 4.818, 6.967], [1.29, 4.928, 7.858], [6.099, 6.147, 15.317], [8.758, 9.634, 9.351], [6.395, 5.736, 23.479], [1.145, 8.49, 21.718], [4.497, 5.503, 19.331], [1.136, 5.762, 21.527], [9.906, 9.632, 19.977], [3.6, 2.873, 15.455], [0.814, 5.814, 17.764], [4.648, 8.492, 21.707], [4.647, 0.517, 21.522], [6.395, 0.486, 23.474], [3.058, 8.874, 16.205], [2.892, 5.737, 23.473], [9.897, 9.61, 22.016], [8.143, 1.773, 23.111], [2.822, 6.935, 19.554], [8.143, 7.022, 23.109], [1.105, 0.121, 19.323], [3.004, 9.687, 19.743], [1.154, 8.679, 18.052], [4.645, 1.775, 23.105], [4.643, 3.24, 21.716], [4.774, 0.356, 19.336], [2.029, 3.309, 17.345], [9.894, 8.175, 23.543], [4.366, 8.497, 13.084], [8.296, 1.782, 19.608], [6.392, 8.177, 23.53], [6.32, 7.431, 16.824], [4.644, 7.027, 23.1], [6.037, 8.868, 15.02], [6.392, 2.927, 23.54], [6.423, 9.699, 19.961], [1.14, 3.238, 21.716], [9.892, 5.733, 23.479], [8.15, 8.487, 21.718], [1.062, 9.539, 16.066], [9.89, 4.357, 22.009], [9.891, 2.925, 23.536], [4.63, 6.792, 17.775], [10.093, 4.636, 19.852], [8.102, 5.434, 19.08], [2.891, 4.358, 22.009], [7.946, 3.332, 18.396], [2.898, 8.176, 23.53], [3.264, 8.289, 18.1], [9.898, 0.484, 23.488], [1.34, 3.245, 19.209], [9.735, 10.25, 15.843], [2.892, 2.926, 23.536], [2.898, 9.609, 22.005], [8.15, 0.511, 21.531], [4.646, 5.762, 21.523], [9.36, 7.134, 19.385], [1.143, 1.773, 23.108], [2.899, 0.485, 23.472], [4.677, 4.127, 17.754], [5.008, 9.383, 17.837], [6.671, 0.878, 16.351], [6.099, 2.591, 17.392], [6.394, 4.358, 22.01], [8.141, 3.234, 21.716], [1.141, 7.024, 23.107], [10.323, 1.874, 19.509], [6.896, 7.126, 18.919], [8.142, 5.761, 21.527], [0.779, 6.556, 19.496], [0.219, 4.787, 15.273], [4.257, 1.323, 17.483], [1.14, 0.515, 21.527], [9.886, 3.21, 13.264], [6.401, 9.61, 22.005], [8.124, 8.8, 19.171], [1.396, 0.645, 17.414], [2.633, 1.748, 16.711], [2.53, 0.656, 15.207], [2.171, 7.215, 12.419], [3.11, 1.923, 14.045], [0.66, 7.312, 13.304], [6.755, 3.575, 15.833], [8.17, 10.42, 16.588], [8.491, 7.141, 10.365], [6.166, 1.802, 19.347], [2.832, 4.431, 19.912], [7.997, 6.098, 12.022], [3.382, 4.269, 16.498], [4.689, 10.31, 15.826], [1.154, 6.045, 16.04], [2.839, 5.761, 15.955], [2.485, 1.7, 19.584], [8.379, 0.337, 18.333], [6.336, 4.739, 19.91], [0.77, 7.576, 15.115]]}, "structure_after_r2SCAN": {"cell_angstrom": [10.5, 10.5, 29.0], "elements": "O O Si O O O O Si O O O Si O O O Si O Si Si O O O O O O O Si O Si Si O O O Si O O Si O Si O Si O O O O Si O O Si O Si O O O O Si O O Si O O Si Si O O Si Si O Si Si O O O O Hf O O O O O O O O O Hf Hf O Hf Hf O O Hf O Hf O O O Hf O Hf Hf O O O O O O Hf Hf O O O Hf Hf O O Hf O Hf O O Hf O O O Hf O O O O Hf Hf O Hf O O O Hf O O O O Hf Hf O Al O O Al Al O Al O O O Lu Al Lu Al O O O O O", "tags": "10001001100001100100101100100110101011111001100111110011100001001111001122121112221222121112211211212121222122111212121122221221111222112111212111111111111111111111", "positions_angstrom": [[6.348, 8.586, 10.088], [10.329, 9.98, 5.682], [3.38, 1.358, 6.385], [6.757, 5.049, 8.579], [0.723, 9.528, 10.204], [6.169, 8.656, 5.882], [4.841, 9.188, 8.064], [3.193, 8.388, 11.978], [6.282, 4.56, 10.934], [3.032, 5.545, 5.457], [8.821, 7.913, 5.758], [7.364, 7.682, 6.425], [7.902, 3.769, 6.61], [7.938, 5.664, 16.687], [4.689, 1.138, 13.229], [0.332, 0.782, 6.5], [10.494, 8.426, 7.79], [4.837, 1.994, 9.172], [10.331, 9.633, 8.879], [9.469, 2.91, 8.606], [8.625, 3.846, 10.696], [4.723, 3.605, 9.206], [4.812, 6.49, 9.37], [6.59, 2.214, 9.26], [10.488, 4.592, 6.902], [1.016, 7.548, 5.491], [10.096, 3.602, 9.885], [3.54, 8.05, 6.119], [9.413, 3.357, 7.045], [4.925, 8.198, 9.432], [10.257, 5.72, 12.686], [0.295, 0.471, 8.104], [0.455, 2.609, 10.751], [10.304, 8.426, 6.16], [3.722, 8.536, 10.435], [1.853, 0.997, 6.064], [0.677, 9.72, 11.819], [6.943, 7.424, 12.623], [5.661, 0.933, 11.96], [7.985, 8.648, 16.836], [0.55, 2.174, 12.305], [9.912, 2.078, 6.178], [6.963, 6.157, 6.122], [8.338, 4.94, 14.005], [0.641, 4.755, 9.363], [3.625, 4.202, 6.223], [1.872, 6.428, 7.622], [2.258, 9.704, 12.271], [7.856, 8.3, 9.509], [4.721, 1.097, 10.547], [5.477, 5.018, 9.544], [0.089, 0.634, 12.332], [3.558, 1.579, 7.992], [3.666, 2.724, 5.533], [6.813, 2.107, 11.825], [7.121, 3.087, 10.579], [6.423, 10.051, 12.338], [4.324, 0.111, 5.918], [2.386, 6.914, 6.138], [5.187, 4.408, 6.59], [7.48, 7.823, 8.025], [6.081, 8.634, 13.141], [4.714, 9.126, 6.463], [2.556, 3.998, 7.446], [10.387, 8.539, 12.539], [9.934, 4.536, 13.797], [7.312, 4.99, 15.3], [2.043, 2.472, 12.747], [6.7, 4.818, 6.967], [1.29, 4.928, 7.858], [6.175, 6.084, 15.033], [8.766, 9.648, 9.365], [6.499, 5.651, 23.14], [1.248, 8.405, 21.379], [4.599, 5.407, 19.005], [1.24, 5.678, 21.188], [10.019, 9.543, 19.646], [3.714, 2.796, 15.159], [0.94, 5.653, 17.535], [4.752, 8.407, 21.368], [4.751, 0.432, 21.182], [6.499, 0.401, 23.135], [3.157, 8.806, 15.876], [2.996, 5.653, 23.134], [10.001, 9.525, 21.677], [8.247, 1.688, 22.772], [2.942, 6.86, 19.239], [8.247, 6.937, 22.77], [1.208, 0.049, 19.001], [3.124, 9.612, 19.4], [1.261, 8.563, 17.754], [4.748, 1.69, 22.766], [4.747, 3.156, 21.377], [4.897, 0.248, 18.989], [2.126, 3.221, 17.022], [9.998, 8.09, 23.204], [4.464, 8.492, 12.971], [8.399, 1.697, 19.277], [6.496, 8.092, 23.191], [6.418, 7.388, 16.532], [4.748, 6.942, 22.761], [6.215, 8.803, 14.786], [6.496, 2.842, 23.201], [6.532, 9.61, 19.625], [1.244, 3.153, 21.376], [9.996, 5.648, 23.14], [8.254, 8.402, 21.379], [1.151, 9.454, 15.759], [9.994, 4.272, 21.67], [9.995, 2.84, 23.197], [4.743, 6.7, 17.466], [10.165, 4.542, 19.543], [8.214, 5.34, 18.758], [2.995, 4.273, 21.67], [8.044, 3.234, 18.044], [3.002, 8.092, 23.191], [3.381, 8.191, 17.761], [10.002, 0.4, 23.148], [1.412, 3.194, 18.877], [9.834, 10.155, 15.525], [2.996, 2.841, 23.196], [3.001, 9.524, 21.666], [8.254, 0.426, 21.192], [4.75, 5.677, 21.184], [9.465, 7.047, 19.048], [1.247, 1.688, 22.768], [3.003, 0.4, 23.133], [4.775, 4.034, 17.438], [5.135, 9.267, 17.488], [6.775, 0.795, 16.046], [6.203, 2.506, 17.067], [6.498, 4.273, 21.671], [8.245, 3.149, 21.377], [1.245, 6.939, 22.768], [10.419, 1.793, 19.179], [7.007, 7.047, 18.611], [8.246, 5.676, 21.188], [0.895, 6.53, 19.197], [0.289, 4.681, 15.096], [4.348, 1.212, 17.159], [1.244, 0.43, 21.188], [9.985, 3.064, 13.15], [6.505, 9.525, 21.666], [8.24, 8.709, 18.852], [1.474, 0.548, 17.102], [2.718, 1.655, 16.431], [2.57, 0.594, 14.921], [2.295, 7.104, 12.297], [3.2, 1.831, 13.79], [0.757, 7.16, 13.125], [6.808, 3.507, 15.496], [8.269, 10.331, 16.268], [8.606, 7.118, 10.256], [6.272, 1.704, 19.014], [2.938, 4.341, 19.581], [8.105, 5.981, 11.856], [3.481, 4.181, 16.193], [4.77, 10.248, 15.458], [1.248, 5.934, 15.825], [2.929, 5.682, 15.679], [2.553, 1.636, 19.24], [8.49, 0.253, 18.006], [6.441, 4.646, 19.574], [0.838, 7.444, 14.916]]}, "run_times": ["melt and quench of 2 cells with the learned potential PET-MAD, 64 runs (164 atoms): 2,126 to 6,002 s each on 4 vCPUs (AMD EPYC, Intel Xeon).", "r²SCAN relaxation, 128 runs (164 atoms): 113 to 1,000 s each on 16 vCPUs (AMD EPYC, Intel Xeon).", "HSE06 single point, 4 runs (164 atoms): 379 to 558 s each on 16 vCPUs (AMD EPYC)."]}